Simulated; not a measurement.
{"formula": "Nd5Fe2B6", "space_group": "R-3m", "property": "magnetic moments under pressure", "method": {"name": "r²SCAN, from cells of slightly less and more volume with the shape and atoms relaxed, at 0 K", "program": "our DFT code", "known_error": "In our tests of r²SCAN on three strongly magnetic metals, the net moment's fall with pressure was within 12% of the measured one in two of them, but three times too small in YFe₂, and in 29 crystals whose d ln m/d ln V was 1 or more, another meta-GGA found no magnetic order in half, and typically differed by a factor of two in the rest; none of those tests used our PAW files with 4f in the core."}, "notes": ["The remaining notes are on the crystal's structure and ground state.", "Nd is calculated as trivalent, with its 4f electrons held in the core, so their moment and levels are left out. Its PAW file is pslibrary's, regenerated with an added f projector that was set by agreement with VASP.", "r²SCAN puts the magnetic metals Cr, Fe and Co too low in energy beside many of their compounds, so one that has been made can seem unstable, most of all where that element is among its competing phases.", "r²SCAN can give a metal moments that are too large, or that the real one lacks, and can choose the wrong order."], "caution": "The crystal's structure or ground state is in some doubt; see the notes after the results.", "values": {"log_moment_slope_with_log_volume": 3.4, "hydrostatic_bulk_modulus_GPa": 66.8}, "structure": {"cell": {"a": 5.458, "c": 24.889}, "sites": [["Nd", "3a", 0, 0, 0], ["Nd", "6c", 0, 0, 0.2504], ["Nd", "6c", 0, 0, 0.4177], ["Fe", "6c", 0, 0, 0.1205], ["B", "18g", 0.3339, 0, 0.5]], "relaxed_in": "r²SCAN", "starting_structure": "a calculated one from the Materials Project"}, "ground_state": {"method": "r²SCAN", "program": "our DFT code", "energy_above_hull_meV_per_atom": 32, "magnetic_order_without_4f_moments": "antiferromagnetic"}, "notes_on_the_results": {"notes": ["With 2% less and more volume (steps of 0.02 in ln V), and the shape and atoms relaxed, in the same magnetic order, the pressure changes by +1.43 and −1.24 GPa, which is a bulk modulus of 66.8 GPa. Each 1% of volume changes a by 0.16% and c by 0.68%.", "The integral of the spin density's size, which is 0.42 μB per atom, changes by −6.90% when squeezed and by +6.71% when stretched, so d ln m/d ln V is 3.40.", "The remaining notes are on the crystal's structure and ground state.", "Such an estimate is often off by about 15 meV per atom. The estimate rests on a structure that a learned potential relaxed, and DFT didn't.", "In its magnetic order, a distortion shifts atoms by up to 0.01 Å, which is averaged out in the structure that is given."]}, "run_times": {"this_property": ["Our DFT code, r²SCAN relaxation in a fixed cell, 9 runs (26 atoms, 224 k-points, spin-polarised): from 1.7 min (3 steps) to 3.5 min (5 steps) on 16 vCPUs (AMD EPYC), summing to 20 min."]}}